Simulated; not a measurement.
{"formula": "HfGe2O6", "space_group": "C2/c", "property": "surface energy and band edges", "of": {"face": "(1 0 0)", "terminations": ["O, with O at 0.11 Å and Ge at 0.65 Å beneath it as cut", "O, with Hf at 1.10 Å beneath it as cut"]}, "method": {"name": "r²SCAN on a slab, with HSE06 for the band edges that are marked so", "program": "dft", "known_error": "In our tests on ten faces, ionisation energies were on average 0.4 eV off in HSE06 and 0.8 in r²SCAN, and up to 1.1 and 1.7 too low (MgO), and seven faces' affinities 0.3 and 0.4 eV off on average, and up to 0.9 and 1.2; the surface energy is untested."}, "notes": ["The band edges are the crystal's own, and leave out the face's states in the gap, which either side may hold.", "The cut parts a slightly buckled plane of atoms, and a face that ends in the whole plane can have very different values.", "The cut breaks 3.8 Ge–O (1.78 Å) and 3.8 Hf–O (1.97 Å) bonds per nm², for the two new faces together.", "The slab's two sides differ, so its energy and stress are their means, and any pair of numbers is in the order of the terminations.", "The slab is bare and stoichiometric. A learned potential (PET-OMat) chose its cut and starting positions, from which r²SCAN relaxed it, with its middle held. A reconstruction may have been missed.", "The values leave out spin–orbit coupling.", "The remaining notes are on the crystal's structure and ground state.", "The gap in r²SCAN is typically 20 to 30% too narrow, by our tests."], "caution": "Some of these results are doubtful; see the notes after them.", "structure": {"cell": {"a": 10.187, "b": 9.296, "c": 5.649, "beta": 109.46}, "sites": [["Hf", "4e", 0, 0.107, 0.25], ["Ge", "8f", 0.2012, 0.417, 0.2505], ["O", "8f", 0.1147, 0.0627, 0.6298], ["O", "8f", 0.134, 0.4913, 0.953], ["O", "8f", 0.1456, 0.2405, 0.2303]], "relaxed_in": "r²SCAN", "starting_structure": "a calculated one from the Alexandria database", "slab": {"atoms": 90, "thickness_A": 24.0, "surface_cell": {"a": 5.65, "b": 9.3, "gamma": 90.0}}}, "values": {"mean_surface_energy_J_per_m2": 0.84, "ionisation_energy_eV": [8.44, 8.24], "electron_affinity_eV": [3.69, 3.49], "ionisation_energy_hse06_eV": [9.34, 9.12], "electron_affinity_hse06_eV": [3.37, 3.16], "filled_surface_states_above_valence_top_eV": 0.33, "empty_surface_states_below_conduction_bottom_eV": 0.82, "mean_tensile_surface_stress_averaged_over_directions_N_per_m": 1.8, "outer_atoms_move_out_from_slab_middle_A": [{"O": 0.14}, {"O": -0.1}]}, "ground_state": {"method": "r²SCAN", "program": "dft", "energy_above_hull_meV_per_atom": 63, "magnetic_order": "none"}, "notes_on_the_results": {"notes": ["Relaxing forms new Ge–O bonds of 1.78 Å in place of severed ones.", "It moves O atoms by up to 1.7 Å, so the values are of a face that has rearranged, and may no longer end as it was cut.", "Another cut of this face gives 0.95 J/m²."]}, "run_times": {"this_property": ["The learned potential PET-OMat, first guess at the structure, which DFT may not use (18 atoms): 10 s on 4 vCPUs (AMD EPYC).", "The learned potential PET-OMat, screening and relaxations of candidate slabs, 4 runs: from 2.7 min (at most 128 atoms, 1 face) to 13 min (at most 128 atoms, 14 faces) on 16 vCPUs, summing to 25 min.", "r²SCAN relaxation in a fixed cell, 8 runs (cell with vacuum): from 12 s (36 atoms, 9 k-points, 6 steps) to 59 s (90 atoms, 6 k-points, 7 steps) on 16 vCPUs (AMD EPYC), summing to 4.5 min.", "r²SCAN single point, 12 runs (cell with vacuum): from 10 s (54 atoms, 6 k-points) to 64 s (90 atoms, 12 k-points) on 16 vCPUs (AMD EPYC), summing to 5.6 min.", "r²SCAN single point, 2 runs (36 atoms, 6 k-points, cell with vacuum): 23 to 26 s each on 4 vCPUs (AMD EPYC).", "r²SCAN single point, 5 runs: from 11 s (18 atoms, 48 k-points) to 2.8 min (54 atoms, 12 k-points, cell with vacuum) on 4 vCPUs, summing to 4.6 min.", "r²SCAN single point with band energies, 5 runs (cell with vacuum): from 52 s (54 atoms, 12 k-points, bands at 29 k-points) to 1.7 min (90 atoms, 12 k-points, bands at 18 k-points) on 16 vCPUs (AMD EPYC), summing to 6.1 min.", "r²SCAN single point with band energies, 2 runs (18 atoms, bands at 1 k-point): 10 s (24 k-points) and 10 s (36 k-points) on 4 vCPUs (AMD EPYC).", "HSE06 single point, 6 runs: from 14 s (18 atoms, 24 k-points) to 1.9 min (54 atoms, 6 k-points, cell with vacuum) on 16 vCPUs (AMD EPYC), summing to 6.0 min.", "r²SCAN relaxation in a fixed cell, 2 runs (54 atoms, 6 k-points, cell with vacuum): 63 s (7 steps) and 68 s (6 steps) on 4 vCPUs.", "Together these used 13 vCPU-hours.", "These runs were for 5 cuts of its faces together."]}}